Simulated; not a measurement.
{"formula": "BiNiNpO6", "space_group": "P-31c", "property": "refractive index and optical absorption", "method": {"name": "r²SCAN+U by independent particles, moved to HSE06's gap, without excitons, local fields, phonons or spin–orbit coupling", "program": "dft", "known_error": "In our test on PbTe, whose gap spin–orbit coupling nearly closes, this method falsely made it a solar cell of 28% efficiency."}, "notes": ["Spin–orbit coupling, which is left out, may change the gap and this spectrum.", "HSE06 can hold up moments and open a false gap in a compound that is really a metal, as many with one d electron or a mixed valence are.", "The onsets share the error of HSE06's gap. In our tests on 44 magnetic insulators of 3d metals, HSE06 missed the measured gap, mostly an edge of absorption, by 0.7 eV on average, and was usually too wide.", "The remaining notes are on the crystal's structure and ground state.", "The ground state's band edges weren't searched for again with spin–orbit coupling, so its gap with that may be too wide. The ground state's two gaps alone don't show whether spin–orbit coupling has inverted the bands.", "In our tests on oxides of divalent Mn or Ni, the gap in r²SCAN with a U was mostly too narrow, by up to 1.8 eV.", "With spin–orbit coupling a gap in r²SCAN+U is usually too narrow, unless the bands are inverted, so it needn't be nearer the real one than the gap without.", "r²SCAN+U can choose the wrong magnetic order, or give one to a crystal that really has none."], "caution": "Some of these results are doubtful; see the notes after them.", "values": {"refractive_index_at_long_wavelengths": 2.47, "electronic_permittivity": 6.09, "refractive_index_at_589_nm": 2.66, "refractive_index_at_589_nm_by_polarisation": {"across c": 2.64, "along c": 2.71}, "birefringence_at_long_wavelengths": 0.035, "birefringence_at_589_nm": 0.084, "abbe_number": null, "onset_of_direct_absorption_at_1_per_μm_eV": 1.87, "onset_above_band_gap_eV": 0.08, "onset_of_direct_absorption_at_10_per_μm_eV": 2.89, "direct_absorption_at_589_nm_per_μm": 1.7, "efficiency_of_an_ideal_solar_cell_0.5_μm_thick_by_direct_absorption_percent": 20.4}, "structure": {"cell": {"a": 5.3, "c": 10.11}, "sites": [["Bi", "2b", 0, 0, 0], ["Ni", "2c", "1/3", "2/3", 0.25], ["Np", "2d", "2/3", "1/3", 0.25], ["O", "12i", 0.0068, 0.3601, 0.6393]], "relaxed_in": "r²SCAN+U (U = 2.4 eV on Ni)", "starting_structure": "a calculated one from the Alexandria database"}, "ground_state": {"method": "r²SCAN+U", "program": "dft", "energy_above_hull_meV_per_atom": 57, "magnetic_order": "antiferromagnetic", "kind_of_order_is_decided_in_this_method": false}, "notes_on_the_results": {"notes": ["Spin–orbit coupling takes much of r²SCAN+U's gap, so this spectrum, which lacks it, may be far from the real one.", "Every transition is moved up by 1.45 eV, which makes the least direct gap 1.83 eV, as in HSE06. The band gap in HSE06 is 1.79 eV, and without phonons nothing is absorbed between the two.", "The transition across r²SCAN+U's least direct gap is forbidden or nearly so: its Kane energy 2|p|²/m is under 0.01 eV. No transition at that point up to 3.0 eV higher has a mean Kane energy of 1 eV.", "Some polarisation reaches 1 per μm at 1.84 eV, and at 2.03 eV all of them do, a spread of 0.19 eV. By axis, it is first reached at 1.85 eV across c and 2.03 eV along c.", "Up to 9 eV, the mean ε₂, smoothed by 0.1 eV, has 5 peaks, of which the lowest in energy and the most prominent are 0.43 at 2.0 eV, 5.2 at 5.3 eV, 7.3 at 7.0 eV and 7.5 at 8.1 eV.", "Light of 589 nm lies above the direct gap, so the index there is the real part of a complex one, which we haven't tested and which can change fast with the wavelength. The mean index rises by 0.1744 from 656 to 486 nm, for an Abbe number of 9.5, which doesn't count, since the crystal absorbs at or near those wavelengths.", "Sunlight (AM1.5G) offers 19.8 mA/cm² above the band gap of 1.79 eV, of which a film 500 nm thick on a mirror, with no reflection at its front, absorbs 14.9. With only the radiative loss of a perfect absorber with that gap, a film's efficiency would be 20.4%. That is as uncertain as the absorption near the edge.", "The shift exceeds the gap that it corrects, so the strength of the absorption near the edge is uncertain. Where that absorption is strong, the index is uncertain too, even at long wavelengths. In a magnet one shift for all transitions is crude, and those within an ion's own shell, which colour many such crystals, are missing. With Bi and Np, spin–orbit coupling could lower the edge by anything from almost nothing to about 1.2 eV, and no value from this spectrum is corrected for that. If p, d or f levels of Bi and Np form a band edge, spin–orbit coupling mixes them, which can brighten a weak or forbidden transition, though not one that parity forbids, and can shrink the spread between polarisations. r²SCAN+U misplaces the f levels of Np, so the transitions from or to them are unreliable.", "The order of its spins splits polarisations that the given structure makes alike, so the spread of the onsets is unsure, and the birefringence may owe something to that order.", "The remaining notes are on the crystal's structure and ground state.", "The magnetic order is undecided, since the lowest states are too close to rank with confidence.", "The gap depends on the order: in r²SCAN+U and on the same k-points, another state, with a net moment of 2.0 μB per formula unit, has a gap that is 0.10 eV narrower."]}, "run_times": {"this_property": ["HSE06 single point with band energies (36 atoms, 16 k-points, bands at 4 k-points, spin-polarised): 11 min on 32 vCPUs (Intel Xeon).", "r²SCAN+U single point with independent-particle optics, 2 runs (36 atoms, 96 k-points, spin-polarised): 54 s (1 k-point for the optics, 110 empty bands) and 3.4 h (174 empty bands, k·p interpolation between the k-points) on 16 vCPUs.", "Together these used 60 vCPU-hours."]}}